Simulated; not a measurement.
{"formula": "Y6ZnAl", "space_group": "I4/mmm", "property": "magnetic moments under pressure", "method": {"name": "r²SCAN, from cells of slightly less and more volume with the shape and atoms relaxed, at 0 K", "program": "dft", "known_error": "In our tests of r²SCAN on three strongly magnetic metals, the net moment's fall with pressure was within 12% of the measured one in two of them, but three times too small in YFe₂, and in 29 crystals whose d ln m/d ln V was 1 or more, another meta-GGA found no magnetic order in half, and typically differed by a factor of two in the rest."}, "notes": ["The remaining notes are on the crystal's structure and ground state.", "r²SCAN can give a metal moments that are too large, or that the real one lacks, and can choose the wrong order."], "caution": "Some of these results are doubtful; see the notes after them.", "structure": {"cell": {"a": 5.118, "c": 17.461}, "sites": [["Y", "4e", 0, 0, 0.2538], ["Y", "8g", 0, 0.5, 0.1022], ["Zn", "2a", 0, 0, 0], ["Al", "2b", 0, 0, 0.5]], "relaxed_in": "r²SCAN", "starting_structure": "a calculated one from the Alexandria database"}, "values": {"log_moment_slope_with_log_volume": 0.3, "hydrostatic_bulk_modulus_GPa": 48.6}, "ground_state": {"method": "r²SCAN", "program": "dft", "energy_above_hull_meV_per_atom": 43, "magnetic_order": "antiferromagnetic"}, "notes_on_the_results": {"notes": ["With 2% less and more volume (steps of 0.02 in ln V), and the shape and atoms relaxed, in the same magnetic order, the pressure changes by +1.00 and −0.94 GPa, which is a bulk modulus of 48.6 GPa. Each 1% of volume changes a by 0.30% and c by 0.40%.", "The integral of the spin density's size, which is 0.45 μB per atom, changes by −0.72% when squeezed and by +0.50% when stretched, so d ln m/d ln V is 0.30.", "Its elastic constants didn't settle whether the structure is mechanically stable, and these results are for it with its symmetry kept.", "The remaining notes are on the crystal's structure and ground state.", "In its magnetic order, a distortion strains the crystal by up to 0.3%, which is averaged out in the structure that is given."]}, "run_times": {"this_property": ["r²SCAN relaxation in a fixed cell, 6 runs (16 atoms, 200 k-points, spin-polarised): from 63 s (2 steps) to 1.9 min (3 steps) on 16 vCPUs, summing to 8.4 min."]}}